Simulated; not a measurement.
{"formula": "Pb2Te3", "space_group": "C2/c", "property": "Seebeck coefficient against doping and temperature", "of": {"carriers": "electrons"}, "method": {"name": "Boltzmann equation at a constant relaxation time, on HSE06's bands with spin–orbit coupling, as our own script fitted them to its levels and r²SCAN's", "program": "The DFT code and BoltzTraP2 26.3.1", "known_error": "In our tests on 16 doped crystals with gaps under 1 eV in r²SCAN, it missed 66 measured coefficients by 20 μV/K in the median, and nine in ten by under 70. Our checks add no k-points between the lines that a note describes, so a value can occasionally be off by several times what they show, above all where many bands cross near an edge, as in a supercell."}, "notes": ["The undoped values hang on the gap, and the coefficient above all on the assumption that electrons and holes have the same relaxation time. At 300 K they hold only for a perfect crystal, since a real one's defects can outnumber so few carriers.", "Each mass is that of one parabolic band with as many electrons and the same conductivity or Seebeck coefficient. Those are of the electrons alone, and count the undoped crystal's own among them.", "The values without an axis are for grains of all orientations side by side. In so low a symmetry the axes are the conductivity's principal ones, which are found anew at each doping and temperature.", "While one sign of carrier conducts, the coefficient depends on how the relaxation time changes with energy, and not on its length. The second set of values has scattering in proportion to the density of states, which in doped crystals missed measurements by more, nearly always falling short, and sometimes had the wrong sign.", "The highest power factor is sought among the dopings of 10¹⁷ to 10²¹ per cm³ that give the coefficient the carriers' own sign, and leave the Fermi level within 0.5 eV of the gap.", "Doping only moves the Fermi level in the static crystal's bands, which is crude at 10²¹ per cm³. Phonon drag and polarons are left out, and whether the crystal can be so doped or so heated isn't calculated.", "The remaining notes are on the crystal's structure and ground state.", "The ground state's two gaps alone don't show whether spin–orbit coupling has inverted the bands.", "Without spin–orbit coupling, the gap in r²SCAN+rVV10 of a compound of Pb, Bi or Po can be far wider than the real one, as it is in PbTe and Bi₂Te₃.", "With spin–orbit coupling a gap in r²SCAN+rVV10 is usually too narrow, unless the bands are inverted, so it needn't be nearer the real one than the gap without."], "structure": {"cell": {"a": 10.851, "b": 6.929, "c": 9.531, "beta": 108.24}, "sites": [["Pb", "8f", 0.1175, 0.1962, 0.1204], ["Te", "4e", 0, 0.8515, 0.25], ["Te", "8f", 0.166, 0.4003, 0.4332]], "relaxed_in": "r²SCAN+rVV10", "starting_structure": "a calculated one from the Alexandria database"}, "values": {"net_doping_per_cm3": [1e+18, 1e+19, 1e+20, 1e+21], "seebeck_coefficient_microvolt_per_K": {"300 K": [-443, -250, -91, -34], "600 K": [-245, -338, -169, -62], "900 K": [-36, -177, -222, -88]}, "seebeck_coefficient_with_scattering_by_density_of_states_microvolt_per_K": {"300 K": [-388, -196, -46, 12], "600 K": [-275, -274, -98, 5], "900 K": [-113, -189, -142, -12]}, "seebeck_coefficient_by_axis_microvolt_per_K": {"best conducting": {"300 K": [-444, -251, -88, -32], "600 K": [-339, -338, -163, -60], "900 K": [84, -235, -218, -88]}, "second": {"300 K": [-440, -248, -93, -27], "600 K": [-146, -338, -169, -53], "900 K": [-126, -126, -219, -77]}, "third": {"300 K": [-446, -252, -94, -47], "600 K": [-243, -340, -184, -78], "900 K": [-107, -158, -236, -104]}}, "conductivity_over_relaxation_time_1e18_per_ohm_m_s": {"300 K": [0.13, 1.2, 10, 49], "600 K": [0.2, 0.97, 8.3, 45], "900 K": [1.2, 1.4, 6.8, 41]}, "conductivity_over_relaxation_time_by_axis_1e18_per_ohm_m_s": {"best conducting": {"300 K": [0.18, 1.7, 14, 60], "600 K": [0.25, 1.3, 11, 56], "900 K": [1.5, 1.8, 9.0, 52]}, "second": {"300 K": [0.14, 1.3, 11, 52], "600 K": [0.23, 1.1, 9.1, 48], "900 K": [1.4, 1.6, 7.3, 42]}, "third": {"300 K": [0.066, 0.64, 5.2, 35], "600 K": [0.12, 0.53, 4.6, 32], "900 K": [0.8, 0.96, 4.0, 29]}}, "undoped_seebeck_coefficient_microvolt_per_K": {"300 K": -150, "600 K": -53, "900 K": -17}, "undoped_seebeck_coefficient_with_scattering_by_density_of_states_microvolt_per_K": {"300 K": -119, "600 K": -149, "900 K": -100}, "undoped_seebeck_coefficient_by_axis_microvolt_per_K": {"best conducting": {"300 K": 190, "600 K": 131, "900 K": 107}, "second": {"300 K": -465, "600 K": -202, "900 K": -109}, "third": {"300 K": -452, "600 K": -183, "900 K": -96}}, "undoped_conductivity_over_relaxation_time_1e18_per_ohm_m_s": {"300 K": 0.00095, "600 K": 0.17, "900 K": 1.2}, "undoped_conductivity_over_relaxation_time_by_axis_1e18_per_ohm_m_s": {"best conducting": {"300 K": 0.0014, "600 K": 0.22, "900 K": 1.5}, "second": {"300 K": 0.001, "600 K": 0.19, "900 K": 1.3}, "third": {"300 K": 0.00046, "600 K": 0.1, "900 K": 0.78}}, "undoped_carriers_of_each_sign_per_cm3": {"300 K": 4400000000000000.0, "600 K": 1e+18, "900 K": 9e+18}, "fermi_level_above_the_conduction_band_bottom_eV": {"300 K": [-0.07, -0.01, 0.09, 0.31], "600 K": [-0.18, -0.08, 0.06, 0.29], "900 K": [-0.19, -0.16, 0.0, 0.27]}, "conductivity_mass_in_electron_masses": {"300 K": [0.22, 0.23, 0.28, 0.57], "600 K": [0.29, 0.29, 0.34, 0.62], "900 K": [0.38, 0.39, 0.42, 0.68]}, "seebeck_mass_in_electron_masses": {"300 K": [0.68, 0.68, 0.69, 1.1], "600 K": [0.74, 0.74, 0.79, 1.1], "900 K": [0.84, 0.84, 0.88, 1.0]}, "highest_power_factor_over_relaxation_time_1e10_W_per_m_K2_s": {"300 K": 9.8, "600 K": 24, "900 K": 40}, "doping_at_that_power_factor_per_cm3": {"300 K": 4e+19, "600 K": 2e+20, "900 K": 3e+20}, "seebeck_coefficient_at_that_power_factor_microvolt_per_K": {"300 K": -152, "600 K": -138, "900 K": -150}, "gap_of_these_bands_eV": 0.42}, "ground_state": {"method": "r²SCAN+rVV10", "program": "dft", "energy_above_hull_meV_per_atom": 78, "magnetic_order": "none"}, "notes_on_the_results": {"notes": ["The bands are r²SCAN's, corrected by a fit to HSE06's own levels at 36 k-points. Near the edges the fit misses a point that is left out of it by about 5 meV, on average.", "The bands have a gap of 0.42 eV, against a gap of 0.28 eV in r²SCAN with spin–orbit coupling. HSE06 was made self-consistent on a thin k-mesh, which can widen a narrow gap by about 0.05 eV.", "Within 0.3 eV of their bottom, the conduction bands have minima at a point near k = (0.81, 0.25, 0.17) (4 valleys) and at a point near k = (0.75, 0, −0.19) (2 valleys, 0.27 eV higher). Here k is in the reciprocal axes of the conventional cell. Valleys with a barrier of under 15 meV between them count as one. Where two bands cross, the interpolation can make the crossing look like a valley.", "The sums count the calculated bands' states within 1.2 eV of the band edges, with BoltzTraP2's limit on the Fermi function's argument (fd._FD_XMAX) set to 60. For the second set, our script finds the mean squared velocity at each energy in bins of 0.005 meV, on up to eight randomly shifted k-meshes.", "BoltzTraP2 interpolated the bands from 3,319 k-points that symmetry leaves distinct, and misses further points near the edges by about 1 meV. The crystal's lattice planes lie up to 9.1 Å apart, so each k-point near a band edge was put on a line of 16 across the zone, at right angles to those planes. As a check, the sums were repeated with lines of half as many, and with a Fourier series that is smoother from one line to the next, each time with other random shifts. That changes the given tables of Seebeck coefficients and conductivities by 1% or less, with a coefficient's size taken as at least 86 μV/K and at most 500.", "The undoped crystal's own electrons and holes change the coefficient by 10 μV/K or more up to 10¹⁸ per cm³ at 600 K and up to 10¹⁹ at 900 K, and the second set's often at heavier doping and lower temperature too. Those values hang on the gap, and on giving electrons and holes the same relaxation time."]}, "run_times": {"this_property": ["r²SCAN single point, 2 runs (10 atoms): 8 s (30 k-points) and 19 s (120 k-points) on 4 vCPUs (AMD EPYC).", "r²SCAN single point with band energies, 3 runs (10 atoms, 72 k-points): from 9 s (bands at 44 k-points) to 14 s (bands at 130 k-points) on 16 vCPUs (AMD EPYC), summing to 32 s.", "r²SCAN single point with band energies (10 atoms, 72 k-points, bands at 21 k-points): 14 s on 4 vCPUs (AMD EPYC).", "r²SCAN+SOC single point with band energies, 12 runs (10 atoms, 63 k-points): from 11 s (bands at 6 k-points) to 57 s (bands at 89 k-points) on 16 vCPUs, summing to 7.3 min.", "Gaussian-process model of a hybrid's correction to the bands, 3 runs: 2 to 3 s each on 4 vCPUs (AMD EPYC), summing to 7 s.", "HSE06+SOC single point with band energies, 3 runs (10 atoms, 15 k-points, light settings): from 60 s (bands at 9 k-points) to 71 s (bands at 12 k-points) on 32 vCPUs (AMD EPYC), summing to 3.3 min.", "r²SCAN+SOC single point with band energies, 27 runs (10 atoms, 63 k-points): from 41 s (bands at 96 k-points) to 4.4 min (bands at 97 k-points) on 16 vCPUs (Intel Xeon), summing to 60 min.", "BoltzTraP2, band interpolation and Boltzmann transport, 2 runs (10 atoms, 8 bands): 81 s (2,345 irreducible k-points) and 2.8 min (3,319 irreducible k-points) on 16 vCPUs (AMD EPYC).", "BoltzTraP2, band interpolation and Boltzmann transport (10 atoms, 8 bands, 3,319 irreducible k-points): 87 s on 4 vCPUs (AMD EPYC).", "BoltzTraP2, band interpolation and search for valleys (10 atoms, 8 bands, 716 irreducible k-points): 20 s on 4 vCPUs (AMD EPYC).", "Together these used 21 vCPU-hours."]}}